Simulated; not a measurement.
{"formula": "Pd3Cu12Au", "space_group": "P4/mmm", "property": "orbital make-up of the electronic states", "method": {"name": "r²SCAN, with Löwdin's projections of the states", "program": "our DFT code", "known_error": "In our tests on 61 crystals, our DFT code and VASP agreed within 0.05 eV on a centre and 1 point on a share nine times in ten, but another choice of orbitals often changes a share by 10 to 60% of itself, and typically moves a centre by 0.1 eV, or by 0.3 for an early metal's d and 0.7 for a metal's p."}, "notes": ["Our DFT code projects the states on free atoms' orbitals, made orthogonal by Löwdin's method, and our own script averages over energy, so counts and shares are approximate.", "A shell's centre is the mean energy of the middle 80% of its filled states, over all its element's atoms, and its marks are the means around their 10% and 90% points. Its count includes its share of the bonds, so a formally empty shell has one too.", "Energies are from the Fermi level, and states are counted down to −12 eV. A shell may have gaps between its marks, so its centre is a mean and needn't be a level. Weight in a distant band can pull a mark far out, and the centre too.", "Densities of states are of both spins, and are converged to about 5%, except beside narrow peaks and in dips. Those at the Fermi level are averaged over about 0.1 eV, so beside a steep edge they take in its tail.", "These states are calculated without spin–orbit coupling, which would split Au 5d."], "caution": "Some of these results are doubtful; see the notes after them.", "structure": {"cell": {"a": 3.687, "c": 14.756}, "sites": [["Pd", "1a", 0, 0, 0], ["Pd", "2g", 0, 0, 0.2479], ["Cu", "1c", 0.5, 0.5, 0], ["Cu", "1d", 0.5, 0.5, 0.5], ["Cu", "2h", 0.5, 0.5, 0.2473], ["Cu", "4i", 0, 0.5, 0.1238], ["Cu", "4i", 0, 0.5, 0.3713], ["Au", "1b", 0, 0, 0.5]], "relaxed_in": "r²SCAN", "starting_structure": "a calculated one from the Alexandria database"}, "values": {"filled_shells": {"Pd 4d": {"electrons_per_atom": 9.5, "centre_eV": -3.01, "lower_mark_eV": -4.9, "upper_mark_eV": -1.0}, "Cu 3d": {"electrons_per_atom": 9.8, "centre_eV": -2.53, "lower_mark_eV": -4.2, "upper_mark_eV": -1.3}, "Au 5d": {"electrons_per_atom": 9.7, "centre_eV": -5.2, "lower_mark_eV": -6.4, "upper_mark_eV": -2.3}}, "states_at_the_fermi_level_per_eV_per_atom": 0.32, "mean_states_per_eV_per_atom_in_ranges_from_the_fermi_level": {"−1.5 to 0 eV": 1.23, "−0.3 to 0 eV": 0.37, "0 to 0.3 eV": 0.25, "0 to 1.5 eV": 0.24}, "shares_at_the_fermi_level_percent": {"Cu 3d": 33, "Pd 4d": 9, "Au 5d": 1, "the rest": 56}, "states_at_the_fermi_level_per_eV_per_atom_of_its_element": {"Pd 4d": 0.16, "Cu 3d": 0.14, "Au 5d": 0.051}}, "ground_state": {"method": "r²SCAN", "program": "our DFT code", "energy_above_hull_meV_per_atom": 1, "magnetic_order": "none"}, "notes_on_the_results": {"notes": ["Within 1.5 eV of the Fermi level the density of states, per eV and atom and averaged over about 0.1 eV, is highest (3.14) at −1.45 eV. Within 1.5 eV of the Fermi level it is lowest (0.18) at +0.70 eV.", "The rest of the states lies in shells that aren't named, such as most elements' outer s, or in no orbital, as between the atoms. At the Fermi level it is so large that the named shells are a poor description. Most metals' empty p shells aren't projected on, so their neighbours' counts and shares take in part of that weight."]}, "run_times": {"this_property": ["Our DFT code, r²SCAN single point with density of states (16 atoms, 300 k-points, 1,620-point k-mesh for the density of states): 36 s on 16 vCPUs (AMD EPYC)."]}}